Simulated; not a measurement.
{"formula": "Co4SnS8", "space_group": "F-43m", "property": "band gap", "method": {"name": "HSE06, without phonons or spin–orbit coupling, but for the values that name the coupling", "program": "dft", "known_error": "In our tests on eight compounds of Cr, Fe, Co or Ni without moments, HSE06's gap was always wider than the measured one, by 0.5 to 2.3 eV, about as much as it lay above plain r²SCAN's."}, "notes": ["If this gap lies between the filled and the empty d levels of Co, HSE06 may overstate it, since in pyrite it sets such levels over 1 eV farther apart than GW does (Zhang and Jiang, 2021, Front. Chem. 9, 747972).", "The change that spin–orbit coupling makes to the gap is from HSE06 made self-consistent with it."], "values": {"band_gap_eV": 1.44, "gap_type": "direct", "valence_top_at": "Γ", "conduction_bottom_at": "Γ", "least_direct_gap_eV": 1.44, "band_gap_with_spin_orbit_eV": 1.4, "least_direct_gap_with_spin_orbit_eV": 1.4}, "structure": {"cell": {"a": 9.742}, "sites": [["Co", "16e", 0.3808, 0.3808, 0.3808], ["Sn", "4a", 0, 0, 0], ["S", "16e", 0.1429, 0.1429, 0.1429], ["S", "16e", 0.6075, 0.6075, 0.6075]], "relaxed_in": "r²SCAN", "starting_structure": "a calculated one from the Alexandria database"}, "ground_state": {"method": "r²SCAN", "program": "dft", "energy_above_hull_meV_per_atom": 48, "band_gap_eV": 0.8, "band_gap_with_spin_orbit_eV": 0.79, "magnetic_order": "none"}, "run_times": {"this_property": ["HSE06 single point with band energies, 2 runs (13 atoms, bands at 1 k-point): 14 s (16 k-points) and 32 s (4×4×4 k-mesh) on 16 vCPUs (AMD EPYC).", "HSE06+SOC single point with band energies (13 atoms, 16 k-points, bands at 1 k-point): 4.5 min on 16 vCPUs (AMD EPYC).", "Together these used 84 vCPU-minutes."]}}